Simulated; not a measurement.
{"formula": "LaIrSb", "space_group": "Pnma", "property": "relaxed structure and formation energy", "method": {"name": "r²SCAN", "program": "our DFT code", "known_error": "On compounds other than oxides and halides in our tests, it missed measured formation enthalpies by 0.06 eV per atom and volumes by 1.6% on average. Its competing phases and elements may have used any of our builds. Put on one zero, their energies agreed within 0.13 meV per atom in nine of ten, but about one magnetic run in fifty ended in another state."}, "notes": ["A learned potential took the relaxation's first steps, and DFT finished it. No distortion of lower symmetry was looked for, except any that an order of spins or orbitals brings, so the crystal may be unstable against one.", "The values with spin–orbit coupling rest on a further run, with no atom moved. All the others leave it out. In our tests on six compounds, our DFT code and VASP differed by 0.01 eV per atom on average in the coupling's effect on the formation energy.", "The hull is built from a list of measured and predicted phases of these elements, in the same method. Most of those were relaxed by a learned potential and then loosely by DFT, which in a few left the potential's cell as it was.", "In our tests the cohesive energies of 22 transition metals missed by 0.4 eV per atom on average, and a compound carries its elements' errors in proportion.", "The states at the Fermi level are averaged over about 0.1 eV.", "The formation energy is relative to double hcp La, fcc Ir and rhombohedral Sb.", "The relaxed crystal is itself among the listed phases, one from the Materials Project."], "structure": {"cell": {"a": 7.572, "b": 4.639, "c": 7.98}, "sites": [["La", "4c", 0.0185, 0.25, 0.1911], ["Ir", "4c", 0.2995, 0.25, 0.9078], ["Sb", "4c", 0.1737, 0.25, 0.5857]], "relaxed_in": "r²SCAN", "before_relaxation": {"source": "a calculated one from the Materials Project", "space_group": "Pnma", "cell": {"a": 7.562, "b": 4.631, "c": 7.998}, "sites": [["La", "4c", 0.0182, 0.25, 0.1912], ["Ir", "4c", 0.2992, 0.25, 0.9073], ["Sb", "4c", 0.1733, 0.25, 0.5856]]}}, "values": {"formation_energy_eV_per_atom": -0.988, "energy_above_hull_meV_per_atom": 42, "cohesive_energy_eV_per_atom": 5.52, "band_gap_eV": 0.0, "states_at_fermi_level_per_eV_per_atom": 0.57, "unenhanced_sommerfeld_coefficient_mJ_per_K2_per_mol_of_atoms": 1.34, "density_g_per_cm3": 10.73, "volume_Å3_per_atom": 23.36, "magnetic_order": "none", "formation_energy_with_spin_orbit_eV_per_atom": -0.978, "band_gap_with_spin_orbit_eV": 0.0, "states_at_fermi_level_with_spin_orbit_per_eV_per_atom": 0.59, "dimensions_of_bonding": 3, "is_polar": false, "nearest_neighbours_Å": {"Ir–Sb": 2.73, "La–Ir": 3.1}, "neighbours": {"La": "6 Ir at 3.10 to 3.60 Å, 6 Sb at 3.27 to 3.42 Å and 4 La (2 at 3.84 and 2 at 3.90 Å)", "Ir": "4 Sb (2 at 2.73, 1 at 2.74 and 1 at 2.83 Å) and 6 La at 3.10 to 3.60 Å", "Sb": "4 Ir (2 at 2.73, 1 at 2.74 and 1 at 2.83 Å) and 6 La at 3.27 to 3.42 Å"}, "shortest_distances_of_other_pairs_Å": {"Sb–Sb": 3.76}, "lowest_mixture_of_other_formulas": [{"formula": "La2Ir3Sb4", "space_group": "Pnma", "share_of_atoms": 0.429, "formation_energy_eV_per_atom": -0.86, "structure_is_from": "the Materials Project"}, {"formula": "LaIr2", "space_group": "Fd-3m", "share_of_atoms": 0.286, "formation_energy_eV_per_atom": -0.781, "structure_is_from": "the Materials Project"}, {"formula": "LaSb", "space_group": "Fm-3m", "share_of_atoms": 0.286, "formation_energy_eV_per_atom": -1.534, "structure_is_from": "the Materials Project"}], "energy_above_that_mixture_meV_per_atom": 42}, "notes_on_the_results": {"notes": ["Learned potentials relaxed some other structures of this formula and put them higher, and DFT didn't calculate them, so one may still be lower. The nearest is in space group I4_1md, and is estimated to lie about 35 meV per atom higher.", "No lower state came from starting with parallel or opposed spins."]}, "run_times": {"relaxation_and_ground_state": ["Our DFT code, r²SCAN single point, 7 runs (12 atoms): from 15 s (128 k-points, light settings) to 44 s (128 k-points, spin-polarised, light settings) on 4 vCPUs (AMD EPYC), summing to 3.5 min.", "Our DFT code, r²SCAN single point, 4 runs: from 12 s (12 atoms, 128 k-points, spin-polarised, light settings) to 25 s (24 atoms, 64 k-points, spin-polarised, light settings) on 16 vCPUs (AMD EPYC), summing to 70 s.", "Our DFT code, r²SCAN relaxation (12 atoms, 144 k-points, 6 steps): 21 s on 16 vCPUs (AMD EPYC).", "Our DFT code, r²SCAN single point with band energies (12 atoms, 160 k-points, bands at 141 k-points): 16 s on 16 vCPUs (AMD EPYC).", "Our DFT code, r²SCAN single point with density of states (12 atoms, 72 k-points, 576-point k-mesh for the density of states): 16 s on 16 vCPUs (AMD EPYC).", "Our DFT code, r²SCAN+SOC single point with density of states (12 atoms, 72 k-points, 576-point k-mesh for the density of states): 39 s on 16 vCPUs (AMD EPYC).", "Together these used 57 vCPU-minutes."]}}